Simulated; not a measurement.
{"formula": "C6H4BrNO2", "space_group": "P2_1/c", "property": "refractive index and optical absorption", "method": {"name": "r²SCAN+rVV10 by independent particles, moved to HSE06's gap, without excitons, local fields, phonons or spin–orbit coupling", "program": "dft", "known_error": "In our tests on three crystals of molecules or rare-gas atoms the refractive index was 6 to 9% too high, partly because their relaxed cells are denser than the measured ones."}, "notes": ["Local fields, which are strong in a molecule or a molecular ion, would lower the index most along its bonds, and can halve the birefringence, though they hardly changed a carbonate's.", "The onsets rest on HSE06's gap, which is too narrow in such crystals, and leave out excitons, which lower a real edge and so take back much of that error, or reverse it. In our two tests, that gap lay 0.3 and 0.4 eV above the measured edge of absorption.", "Coordinates of k are in the reciprocal axes of the conventional cell.", "The remaining notes are on the crystal's structure and ground state.", "In a crystal of molecules, the gap in r²SCAN+rVV10 was typically 35 to 45% narrower than by G₀W₀ in our tests."], "caution": "The crystal's structure or ground state is in some doubt; see the notes after the results.", "values": {"refractive_index_at_long_wavelengths": 1.82, "electronic_permittivity": 3.32, "refractive_index_at_589_nm": 1.87, "refractive_index_at_589_nm_by_polarisation": {"at 29° from a": 1.57, "at 34° from c": 1.96, "along b": 2.05}, "birefringence_at_long_wavelengths": 0.436, "birefringence_at_589_nm": 0.481, "abbe_number": 23, "onset_of_direct_absorption_at_1_per_μm_eV": 4.41, "onset_above_band_gap_eV": 0.11, "onset_of_direct_absorption_at_10_per_μm_eV": 4.57, "direct_absorption_at_589_nm_per_μm": 0, "efficiency_of_an_ideal_solar_cell_0.5_μm_thick_by_direct_absorption_percent": 0.0}, "structure": {"cell": {"a": 3.835, "b": 12.683, "c": 12.642, "beta": 95.35}, "sites": [["C", "4e", 0.0303, 0.0557, 0.3552], ["C", "4e", 0.1396, 0.1159, 0.4432], ["C", "4e", 0.1418, 0.7362, 0.6275], ["C", "4e", 0.1781, 0.6036, 0.2261], ["C", "4e", 0.2697, 0.71, 0.22], ["C", "4e", 0.4873, 0.7417, 0.8114], ["H", "4e", 0.1081, 0.5259, 0.8493], ["H", "4e", 0.2406, 0.2227, 0.0573], ["H", "4e", 0.302, 0.085, 0.511], ["H", "4e", 0.2706, 0.5593, 0.2962], ["O", "4e", 0.3753, 0.1866, 0.1211], ["O", "4e", 0.5309, 0.6471, 0.8232], ["N", "4e", 0.0531, 0.2177, 0.4516], ["Br", "4e", 0.2345, 0.5924, 0.6011]], "relaxed_in": "r²SCAN+rVV10", "starting_structure": "a measured one from the Crystallography Open Database"}, "ground_state": {"method": "r²SCAN+rVV10", "program": "dft", "energy_above_hull_meV_per_atom": 286, "magnetic_order": "none"}, "notes_on_the_results": {"notes": ["Every transition is moved up by 0.87 eV, which makes the least direct gap 4.41 eV, as in HSE06. The band gap in HSE06 is 4.30 eV, and without phonons nothing is absorbed between the two.", "The transition across r²SCAN+rVV10's least direct gap, at a point near k = (0, 0.11, 0), is weak: its Kane energy 2|p|²/m is 0.37 eV, as a mean over polarisations. That is summed over the 3 transitions within about 0.03 eV of the lowest. The first transition at that point whose mean Kane energy is 1 eV or more lies 0.40 eV higher.", "Some polarisation reaches 1 per μm at 4.41 eV, and at 4.56 eV all of them do, a spread of 0.15 eV. The first polarisation lies at 29° from c and the last at 20° from a, 87° apart.", "Up to 11 eV, the mean ε₂, smoothed by 0.1 eV, has peaks of 3.3 at 4.9 eV, 4.2 at 5.9 eV, 1.4 at 7.5 eV and 1.6 at 9.0 eV.", "The remaining notes are on the crystal's structure and ground state.", "Its volume ends 6% smaller than in the measured structure from which it began. The calculation leaves out thermal and zero-point expansion.", "Another structure of this formula, a measured one (COD 8105170) in space group P2_1/c too, made of separate C₆H₄O₂NBr molecules whose atoms are bonded differently, lies 11 meV per atom below the crystal."]}, "run_times": {"this_property": ["HSE06 single point with band energies (56 atoms, 10 k-points, bands at 8 k-points): 51 s on 16 vCPUs (Intel Xeon).", "r²SCAN+rVV10 single point with independent-particle optics (56 atoms, 32 k-points, 247 bands, k·p interpolation between the k-points): 72 s on 16 vCPUs (Intel Xeon).", "r²SCAN+rVV10 single point with independent-particle optics (56 atoms, 32 k-points, 1 k-point for the optics, 88 empty bands): 44 s on 16 vCPUs (Intel Xeon).", "Together these used 45 vCPU-minutes."]}}